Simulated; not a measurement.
{"fragment": "SiCl", "formula": "SiCl", "covered_by": "SiCl*, 4 in the cell, or 3.8 a nm²", "face": "δ-Ni₂Si(100)", "about": "Part of a network of reactions for the thermal atomic layer deposition of Ni2Si on itself. The slab was cut from the crystal at rev-vdW-DF2's lattice (a = 5.016, b = 3.715, c = 7.040 Å), and is 6.9 Å thick, with its lowest 44% of atoms held and Ni outermost. In rev-vdW-DF2 it had the lowest surface energy, by only 1 to 3%, of 57 endings of 9 low-index faces that aren't polar, each in its smallest cell, at chemical potentials midway between those of the film's equilibria with its two neighbouring solids. In rev-vdW-DF2's tests of this slab with Cl, CO and an adatom, a finer k-mesh than the energies' moved an energy of adsorption by up to 0.007 eV (0.5%), a wider cell (where the site was the same) by 0.009 eV (0.7%), and more held layers by 0.07 eV (5.0%), where the percentages are of those energies' mean size. The film is taken to be this form of the crystal, though it may grow in another, or be amorphous.", "method": "Plane-wave PAW DFT in our DFT code. rev-vdW-DF2 made the structures and vibrations, from starts that learned potentials proposed, and r²SCAN+rVV10, optB88-vdW and RPBE are single points on those structures. optB88-vdW is close kin to rev-vdW-DF2, so their agreement shows little. RPBE has no dispersion, so it binds large fragments too weakly, to the slab and to each other. A star marks what is adsorbed. Energies are electronic, with no zero-point energy unless they say so. PET-MAD ran with D3 dispersion. The slab is Ni48Si24, with its lowest 32 atoms held, in a cell of 1.05 nm² by 22.5 Å, with a dipole correction. Its k-mesh is 2×2 shifted for structures and 3×3 for energies, which are extrapolated from a Gaussian smearing of 0.2 eV. Each energy had a search for lower electronic states. rev-vdW-DF2's also tested for a magnet, and the other methods have spin only where it found one. In a bond or a structure the slab's atoms are marked (s) and the layer's (l), and z is from the slab's highest atom under the layer alone. Atoms count as bonded within 1.22 times the sum of their covalent radii plus 0.1 Å, and hollows of different stacking aren't told apart. Wavenumbers are with the slab held still, so by the reduced mass the stretch of a bond to one of its atoms is too low, by up to about half where that atom is much the lighter. The layer is held still too, so the stretch of a heavy atom's bond to one of its light atoms can be several times too low. The layer's copies are spectators, and whatever the equation names is added to them. Every structure has that same count, which stay whole on the slab but are arranged anew, and its energy is taken against the layer alone, as its own search arranged it, which needn't be the lowest way. What is added can squeeze the spectators into the rest of a small cell, which can cost more than on a wide face at this coverage. Only a metal atom that is added, bare or in a complex, may bond to spectators, and not if one of its ligands is their like. Any other bond to one counts as another species, and so as another step. Whether such a layer would form, or last at a process's temperature, isn't tested here.", "the_layer_alone_in_rev-vdW-DF2": {"copies_by_their_bonds": {"Si to 2 Ni": 2, "Si to 3 Ni": 1, "Si to 3 Ni and 1 Si": 1}, "contacts_of_bonding_length_between_copies": {"Si–Si": 3}}, "known_errors": ["Against 9 binding energies of H, O and small molecules on Ru, Rh and Ir, derived from measurements, the mean absolute error was 0.33 eV (29% of the mean size) in rev-vdW-DF2, 0.49 (43%) in r²SCAN+rVV10, 0.33 (29%) in optB88-vdW and 0.29 (25%) in RPBE. In rev-vdW-DF2, all of them were too strong. RPBE's error is mostly that of NH₃ and two alkanes, which it binds too weakly or not at all. In rev-vdW-DF2, 7 differences between them of over 0.2 eV (0.61 on average) were 25% off, and 100% had the right sign. So rev-vdW-DF2 missed our pass mark (0.2 eV and 25%, with differences under 50% off and 85% right in sign). Trends between faces are barely tested. No measured case had a halogen, a precursor or a large ligand, or was on Mo or a compound.", "That check is of clean faces. Among spectators only two values were checked, water's binding among O on Ru and CO's barrier to burning among O on Rh (with 0.44 of a layer, against the measured 0.5), and the mean absolute error was 0.18 eV (20% of the mean size) in rev-vdW-DF2, 0.33 (37%) in r²SCAN+rVV10, 0.18 (21%) in optB88-vdW and 0.27 (30%) in RPBE. These are too few for a pass.", "A lower arrangement may exist. A fragment that is no step's reactant has seldom had such a start.", "Of 161 random states and tops on covered faces, a search twice as long from another seed found one lower by over 0.1 eV for 29 (18%), by 1.12 eV at most, and only a higher one for 25. It found one for 1 of the 2 that had none.", "In 14 random cases with no spin in the narrower cells, VASP's r²SCAN+rVV10 gave the saddles' heights over their two ends within 0.008 eV of this program's on average (1.0% of their mean size), and 0.04 eV at worst."], "search": "The learned potential PET-MAD relaxed 64 starts, and then 32 changes to the lowest. Some were set aside, as it bonded to a spectator (17 starts); a spectator broke up (5 starts); it broke up (2 starts). Another learned potential relaxed the lowest again. DFT relaxed 5 of the proposed structures.", "reaction": "SiH4(g) + HCl(g) → SiCl* + 2.5 H2(g)", "its_energy_eV": {"covered": {"rev-vdW-DF2": -1.97, "r²SCAN+rVV10": -2.12, "optB88-vdW": -1.85, "RPBE": -1.19, "range": "0.93 eV, 52% of their mean size (0.27 eV without RPBE)", "signs": "agree"}, "clean": {"rev-vdW-DF2": -1.74, "r²SCAN+rVV10": -1.72, "optB88-vdW": -1.66, "RPBE": -1.42}}, "rise_from_the_clean_face_eV": {"rev-vdW-DF2": -0.22, "r²SCAN+rVV10": -0.4, "optB88-vdW": -0.18, "RPBE": 0.23, "range": "0.63 eV, 245% of their mean size (0.22 eV without RPBE)", "signs": "differ, but only by RPBE's"}, "in_rev-vdW-DF2": {"bonded": "Si to 3 Ni and 1 Si", "bonded_on_the_clean_face": "Si to 4 Ni and 1 Si", "bonds_to_the_slab_Å": {"Si1–Ni(s)": [2.2, 2.21, 2.54], "Si1–Si(s)": [2.71]}, "own_bonds_Å": {"Si1–Cl2": 2.08}, "bader_charge_e": 0.34, "bader_charges_e": {"Si1": 1.05, "Cl2": -0.71}, "work_function_eV": {"the_layer_alone": 5.46, "with_it": 5.49}, "wavenumbers_cm-1": "46 86 149 187 311 512", "to_the_nearest_spectators_Å": ["Si1–Si(l) 3.65", "Cl2–Si(l) 3.84", "Cl2–Si(l) 3.87"], "structure_Å": "Si1 0.00 0.00 1.03; Cl2 -0.88 -0.99 2.64; Ni(s) -0.33 -0.37 -1.46; Si(s) 1.27 1.31 -0.97; Ni(s) 1.68 -0.88 -0.11; Ni(s) -1.00 1.63 -0.06; Si(l) -2.71 2.45 1.02; Si(l) -2.35 -4.30 1.37; Si(l) -4.12 -2.70 1.41"}, "run_times": ["a search for a fragment's layers with the learned potential PET-MAD (100 atoms): 3,895 s on 16 vCPUs (AMD EPYC).", "anneals by molecular dynamics, and relaxations with a learned potential, and not DFT (80 atoms): 103 s on one shared H100.", "relaxations with a learned potential, and not DFT, 2 runs (80 to 82 atoms): 1 to 2 s each on one shared H100.", "rev-vdW-DF2 relaxation of a slab in our DFT code, 10 runs (80 to 82 atoms): 75 to 178 s each on 16 vCPUs (AMD EPYC, Intel Xeon).", "rev-vdW-DF2 single point on a slab in our DFT code, with a search for lower electronic states, 4 runs (80 to 82 atoms): 34 to 342 s each on 16 vCPUs (AMD EPYC, Intel Xeon).", "a search for a fragment's poses with the learned potential PET-MAD (74 atoms): 300 s on 16 vCPUs (AMD EPYC).", "a search for a fragment's poses among spectators with the learned potential PET-MAD (82 atoms): 452 s on 16 vCPUs (Intel Xeon).", "r²SCAN+rVV10 single point on a slab in our DFT code, with a search for lower electronic states, 2 runs (80 to 82 atoms): 186 to 313 s each on 16 vCPUs (AMD EPYC, Intel Xeon).", "optB88-vdW single point on a slab in our DFT code, with a search for lower electronic states, 2 runs (80 to 82 atoms): 44 to 126 s each on 16 vCPUs (AMD EPYC, Intel Xeon).", "RPBE single point on a slab in our DFT code, with a search for lower electronic states, 2 runs (80 to 82 atoms): 75 to 104 s each on 16 vCPUs (Intel Xeon).", "rev-vdW-DF2 force constants of an adsorbate by finite differences in our DFT code (82 atoms): 121 s on 16 vCPUs (AMD EPYC)."]}